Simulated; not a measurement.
{"material": "amorphous Ta₆₈Al₂₅Zr₇ oxide", "nominal_atomic_percent": {"Al": 7.78, "O": 68.9, "Ta": 21.15, "Zr": 2.18}, "how_its_cells_were_made": "The learned potential PET-MAD-S 1.6 cooled 6 melts of about 102 atoms (starting temperature 4200 to 4400 K) at 92 to 96 K/ps, with its pressure corrected to DFT's, to 45% of their starting temperature, and then to 300 K in a few ps. VASP, in r²SCAN+rVV10 without spin, then relaxed each glass's atoms and volume at 0 K. Springs kept the hot anions from pairing. So fast a quench leaves more disorder than a real glass has, and the composition may really crystallise or unmix.", "cells": 6, "density": {"method": "The volume that VASP's r²SCAN+rVV10 gave after the learned potential's quench.", "known_error": "It was 4% from the measured density (root mean square) in 45 oxide glasses and dense films.", "g_per_cm3": 6.61}, "thermal_conductivity": {"method": "Calculated by the harmonic theory of Allen and Feldman, in r²SCAN+rVV10 without spin, by our plane-wave PAW DFT code. That relaxed each cell's atoms again at its volume, to 0.003 eV/Å, and found its force constants by perturbation theory, at 500 eV and Γ. They were interpolated to 4×4×4 wavevectors, with the long-ranged forces of the Born charges. A mode's diffusivity sums its couplings to the others by the heat flux, and we gave that sum's delta function a Gaussian's standard deviation of 1.1 to 1.2 meV, which is four spacings of the lower half of the modes. The modes have Bose–Einstein statistics, and the structure is frozen at every temperature. Anharmonicity, the long free paths of sound waves, any electrons' heat and a film's interfaces are left out.", "known_error": "It usually reads low, and it failed its check on films. For about 55 bulk oxide glasses at room temperature, it gave a median 0.8 of the measured value, and 0.65 to 1.1 for eight in ten. About a quarter of those were measured as diffusivities, which we multiplied by our own heat capacities. For 19 oxide and nitride films the median was 0.8 too, but that range was 0.5 to 1.6, and it predicted the changes between one laboratory's films no better than assuming none. In–Zn and In–Ga–Zn oxides read 0.45 to 0.75, and no oxide of Hf or Zr could be checked. Other temperatures are nearly unchecked, and the cold values can be much lower still, as Si₃N₄'s was at 100 K.", "numerical_tests": "In tests on three to fourteen oxide cells each, other k-points, a higher cutoff or HSE06 moved the value at 300 K by under 2%. Twice the atoms moved Al₂O₃'s by 2%, and SiO₂'s by −1 ± 8%. VASP's force constants, with our own sum, agreed within 3% in two cells.", "cautions": ["Some of these results are doubtful; see the notes after them."], "at_300_k_w_per_m_k": 0.712, "its_standard_error_over_the_cells": 0.02, "by_cell_at_300_k_w_per_m_k": {"1": 0.754, "2": 0.676, "3": 0.69, "4": 0.678, "5": 0.766, "6": 0.707}, "thermal_diffusivity_at_300_k_mm2_per_s": 0.321, "by_temperature_w_per_m_k": {"100 K": 0.357, "150 K": 0.489, "200 K": 0.586, "250 K": 0.658, "300 K": 0.712, "400 K": 0.783, "500 K": 0.826, "600 K": 0.852}, "notes_on_the_results": {"cautions": ["In cell 6, some interpolated modes away from Γ are imaginary, and are left out."]}}, "minimum_thermal_conductivity": {"method": "Cahill and Pohl's formula, for comparison, with the speeds of sound from Voigt's averages of VASP's r²SCAN+rVV10 elastic constants. For those a learned potential proposed how the ions follow a strain.", "known_error": "For about 75 oxides and nitrides, the value at 300 K was a median 1.0 times the measured one, and 0.7 to 1.6 for eight in ten. Such cells' Young's moduli average about a fifth under the measured ones, so the speeds are probably a tenth low.", "longitudinal_and_transverse_speeds_km_per_s": [4.39, 2.43], "at_300_k_w_per_m_k": 0.84, "at_high_temperature_w_per_m_k": 0.91}, "thermodynamics": {"method": "Our harmonic sums over the same r²SCAN+rVV10 modes of our DFT code, at constant volume.", "known_error": "They weren't checked against measurements. They leave out anharmonicity, expansion, the glass transition and the configurational entropy.", "heat_capacity_j_per_g_k": {"100 K": 0.137, "150 K": 0.206, "200 K": 0.261, "250 K": 0.303, "300 K": 0.336, "400 K": 0.379, "500 K": 0.406, "600 K": 0.422}, "vibrational_entropy_at_300_k_j_per_k_and_mole_of_atoms": 18.9, "zero_point_energy_mev_per_atom": 75.7}, "vibrations": {"method": "Our sums over the same harmonic r²SCAN+rVV10 modes and Allen–Feldman diffusivities of our DFT code, with the cells pooled. A participation ratio is 1 where all atoms share a mode's energy equally.", "known_error": "They weren't checked against measurements. In four cells of various glasses, VASP's wavenumbers agreed within about 5 cm⁻¹ (root mean square). So small a cell describes the lowest band poorly, and overstates a localised mode's participation ratio.", "columns": ["per cent of the modes", "their mean diffusivity in mm²/s", "per cent of the conductivity at 300 K", "their mean participation ratio at Γ", "per cent of the infrared intensity at Γ, by the Born charges of every cell"], "by_wavenumber_per_cm": {"0 to 100": [9.6, 0.532, 22.0, 0.23, 0.7], "100 to 200": [16.1, 0.354, 23.7, 0.33, 3.6], "200 to 300": [15.6, 0.318, 19.2, 0.39, 11.3], "300 to 400": [13.8, 0.296, 14.2, 0.37, 13.0], "400 to 500": [11.9, 0.218, 7.8, 0.28, 11.3], "500 to 600": [9.3, 0.183, 4.3, 0.21, 15.5], "600 to 700": [7.8, 0.209, 3.3, 0.19, 20.9], "700 to 800": [5.7, 0.276, 2.6, 0.2, 12.6], "800 to 900": [4.6, 0.311, 1.8, 0.19, 6.1], "900 to 1000": [4.4, 0.211, 0.9, 0.14, 4.1], "1000 to 1100": [1.0, 0.125, 0.1, 0.08, 0.9]}}, "dielectric_response": {"method": "Perturbation theory in r²SCAN+rVV10 by our DFT code, on a shifted 2×2×2 mesh, with the ions' part from the harmonic modes at Γ. One soft mode can dominate that part in a cell, so these are medians over every cell.", "known_error": "These weren't themselves checked against measurements. In 356 oxide cells both constants were a median 2% above those of a method in VASP, whose static constant erred by about 25% against measured oxides. That one was 1.6 to 1.8 times too high for five of nine films with much La or Zr, and only 0.4 to 0.6 of the four highest measured constants, those of Nb₂O₅, SrTa₂O₆, LaLuO₃ and a bismuth borate.", "electronic_dielectric_constant": 3.9, "static_dielectric_constant": 16.4, "mean_born_charges_e": {"Al": 3.26, "O": -2.31, "Ta": 5.79, "Zr": 5.38}}, "run_times": ["r²SCAN+rVV10 relaxation, perturbation theory with a field and Allen–Feldman sums in our DFT code, 6 runs (99 to 103 atoms): 543 to 699 s each on 16 vCPUs (AMD EPYC)."]}